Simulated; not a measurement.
{"formula": "BaTiS4", "space_group": "C2/c", "property": "infrared spectrum", "method": {"name": "r²SCAN+rVV10, from the harmonic vibrations at Γ and the Born charges, with the response to a field in r²SCAN", "program": "dft", "known_error": "In our tests of r²SCAN on 200 measured infrared and Raman lines of 41 crystals, half of the frequencies were within 1.6% and nine in ten within 7%, soft ones worst, but no intensity was compared with a measurement."}, "notes": ["By symmetry, the optical modes are 8Ag + 10Bg, seen in Raman spectra alone; and 7Au + 8Bu, seen in infrared spectra alone.", "Only a few kinds of bond are examined in naming a mode's motion, so it may also stretch others.", "The lines are at their harmonic, transverse frequencies. Stability away from Γ wasn't calculated. Intensities are areas, averaged over directions and for a mole of the formula as it's written. A relative one has the largest as 100, and is null where symmetry forbids the line. Brackets give the direction of the field that is absorbed. Only the main shares of the kinetic energy are given.", "The remaining notes are on the crystal's structure and ground state.", "The gap in r²SCAN+rVV10 is typically 20 to 30% too narrow, by our tests."], "structure": {"cell": {"a": 6.986, "b": 16.708, "c": 5.671, "beta": 95.96}, "sites": [["Ba", "4e", 0, 0.1803, 0.25], ["Ti", "4e", 0, 0.4147, 0.25], ["S", "8f", 0.1266, 0.4421, 0.6695], ["S", "8f", 0.2503, 0.3345, 0.2163]], "relaxed_in": "r²SCAN+rVV10", "starting_structure": "a calculated one from the Alexandria database"}, "values": {"infrared_active_lines": 15, "strongest_line_cm-1": 417, "its_intensity_km_per_mol": 670, "total_intensity_km_per_mol": 2204, "highest_polar_longitudinal_frequency_cm-1": 504, "lines": [{"frequency_cm-1": 53, "symmetry": "Bg", "relative_intensity": null, "raman_active": true, "kinetic_energy": "Ba 84%"}, {"frequency_cm-1": 58, "symmetry": "Bg", "relative_intensity": null, "raman_active": true, "kinetic_energy": "S 65%, Ba 23%"}, {"frequency_cm-1": 61, "symmetry": "Bu (⊥ b)", "relative_intensity": 3, "raman_active": false, "kinetic_energy": "Ba 48%, S 27%, Ti 25%"}, {"frequency_cm-1": 70, "symmetry": "Bu (⊥ b)", "relative_intensity": 5, "raman_active": false, "kinetic_energy": "S 63%, Ba 29%"}, {"frequency_cm-1": 76, "symmetry": "Ag", "relative_intensity": null, "raman_active": true, "kinetic_energy": "Ba 84%"}, {"frequency_cm-1": 78, "symmetry": "Bg", "relative_intensity": null, "raman_active": true, "kinetic_energy": "Ba 75%, S 21%"}, {"frequency_cm-1": 105, "symmetry": "Bg", "relative_intensity": null, "raman_active": true, "kinetic_energy": "S 62%, Ti 32%"}, {"frequency_cm-1": 111, "symmetry": "Bu (⊥ b)", "relative_intensity": 13, "raman_active": false, "kinetic_energy": "S 67%, Ba 19%"}, {"frequency_cm-1": 113, "symmetry": "Au (∥ b)", "relative_intensity": 15, "raman_active": false, "kinetic_energy": "Ba 49%, S 42%"}, {"frequency_cm-1": 115, "symmetry": "Bg", "relative_intensity": null, "raman_active": true, "kinetic_energy": "S 59%, Ti 36%"}, {"frequency_cm-1": 123, "symmetry": "Au (∥ b)", "relative_intensity": 0, "raman_active": false, "kinetic_energy": "S 99%"}, {"frequency_cm-1": 137, "symmetry": "Ag", "relative_intensity": null, "raman_active": true, "kinetic_energy": "S 96%"}, {"frequency_cm-1": 146, "symmetry": "Bu (⊥ b)", "relative_intensity": 19, "raman_active": false, "kinetic_energy": "S 80%"}, {"frequency_cm-1": 147, "symmetry": "Bg", "relative_intensity": null, "raman_active": true, "kinetic_energy": "S 94%"}, {"frequency_cm-1": 152, "symmetry": "Bu (⊥ b)", "relative_intensity": 21, "raman_active": false, "kinetic_energy": "S 93%"}, {"frequency_cm-1": 157, "symmetry": "Ag", "relative_intensity": null, "raman_active": true, "kinetic_energy": "S 68%, Ti 19%"}, {"frequency_cm-1": 170, "symmetry": "Bg", "relative_intensity": null, "raman_active": true, "kinetic_energy": "S 74%, Ti 24%"}, {"frequency_cm-1": 176, "symmetry": "Bu (⊥ b)", "relative_intensity": 4, "raman_active": false, "kinetic_energy": "S 88%"}, {"frequency_cm-1": 200, "symmetry": "Au (∥ b)", "relative_intensity": 7, "raman_active": false, "kinetic_energy": "S 94%"}, {"frequency_cm-1": 205, "symmetry": "Ag", "relative_intensity": null, "raman_active": true, "kinetic_energy": "S 100%"}, {"frequency_cm-1": 229, "symmetry": "Bg", "relative_intensity": null, "raman_active": true, "kinetic_energy": "S 93%"}, {"frequency_cm-1": 240, "symmetry": "Ag", "relative_intensity": null, "raman_active": true, "kinetic_energy": "S 65%, Ti 35%"}, {"frequency_cm-1": 248, "symmetry": "Au (∥ b)", "relative_intensity": 4, "raman_active": false, "kinetic_energy": "S 83%, Ti 17%"}, {"frequency_cm-1": 295, "symmetry": "Bu (⊥ b)", "relative_intensity": 60, "raman_active": false, "kinetic_energy": "S 52%, Ti 48%"}, {"frequency_cm-1": 297, "symmetry": "Au (∥ b)", "relative_intensity": 4, "raman_active": false, "kinetic_energy": "S 79%, Ti 20%"}, {"frequency_cm-1": 320, "symmetry": "Bg", "relative_intensity": null, "raman_active": true, "kinetic_energy": "S 65%, Ti 35%"}, {"frequency_cm-1": 329, "symmetry": "Ag", "relative_intensity": null, "raman_active": true, "kinetic_energy": "S 98%"}, {"frequency_cm-1": 417, "symmetry": "Bu (⊥ b)", "relative_intensity": 100, "raman_active": false, "kinetic_energy": "Ti 52%, S 48%"}, {"frequency_cm-1": 426, "symmetry": "Au (∥ b)", "relative_intensity": 71, "raman_active": false, "kinetic_energy": "S 61%, Ti 39%"}, {"frequency_cm-1": 428, "symmetry": "Bg", "relative_intensity": null, "raman_active": true, "kinetic_energy": "S 53%, Ti 47%"}, {"frequency_cm-1": 450, "symmetry": "Ag", "relative_intensity": null, "raman_active": true, "kinetic_energy": "S 63%, Ti 37%"}, {"frequency_cm-1": 502, "symmetry": "Au (∥ b)", "relative_intensity": 2, "raman_active": false, "kinetic_energy": "S 100%", "motion": "stretches S–S"}, {"frequency_cm-1": 508, "symmetry": "Ag", "relative_intensity": null, "raman_active": true, "kinetic_energy": "S 100%", "motion": "stretches S–S"}]}, "ground_state": {"method": "r²SCAN+rVV10", "program": "dft", "energy_above_hull_meV_per_atom": 128, "magnetic_order": "none"}, "notes_on_the_results": {"notes": ["The Born charges, as means over directions and each element's atoms, are 2.86 for Ba, 3.47 for Ti and −1.58 for S. A line's dipole needn't follow from the mean Born charges, since their principal values run from −3.51 to −0.26 for S."]}, "run_times": {"this_property": ["r²SCAN+rVV10 finite-difference Γ-point phonons with their ground state (12 atoms, 48 k-points): 2.5 min on 16 vCPUs (Intel Xeon).", "r²SCAN DFPT permittivity and Born charges with their ground state (12 atoms, 48 k-points, further k-points of its own for the field's response): 26 s on 16 vCPUs (Intel Xeon).", "Together these used 47 vCPU-minutes."]}}